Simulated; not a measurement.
{"formula": "PdSi2", "space_group": "Cmce", "property": "relaxed structure and formation energy", "method": {"name": "r²SCAN", "program": "dft", "known_error": "On alloys and other crystals with few anions or none in our tests, it missed measured formation enthalpies by 0.05 eV per atom and volumes by 1.5% on average. Its competing phases and elements may have used one too. Put on one zero, their energies agreed within 0.13 meV per atom in nine of ten, but about one magnetic run in fifty ended in another state."}, "notes": ["A learned potential took the relaxation's first steps, and DFT finished it. No distortion of lower symmetry was looked for, except any that an order of spins or orbitals brings, so the crystal may be unstable against one.", "The hull is built from a list of measured and predicted phases of these elements, in the same method. Most of those were relaxed by a learned potential and then loosely by DFT, which in a few left the potential's cell as it was.", "In our tests the cohesive energies of 22 transition metals missed by 0.4 eV per atom on average, and a compound carries its elements' errors in proportion.", "The states at the Fermi level are averaged over about 0.1 eV.", "A label such as Si1 counts that element's sites, in the structure's order.", "The formation energy is relative to fcc Pd (ferromagnetic in r²SCAN, unlike the real metal; the moments lower it by about 10 meV per atom) and diamond Si.", "Our list of phases has no other structure of this formula, so none was compared."], "values": {"formation_energy_eV_per_atom": -0.12, "energy_above_hull_meV_per_atom": 222, "cohesive_energy_eV_per_atom": 4.6, "band_gap_eV": 0.0, "states_at_fermi_level_per_eV_per_atom": 0.33, "unenhanced_sommerfeld_coefficient_mJ_per_K2_per_mol_of_atoms": 0.77, "density_g_per_cm3": 5.83, "volume_Å3_per_atom": 15.43, "magnetic_order": "none", "dimensions_of_bonding": 3, "is_polar": false, "nearest_neighbours_Å": {"Si–Si": 2.4, "Pd–Si": 2.47}, "neighbours": {"Pd": "8 Si at 2.47 to 2.59 Å and 1 Pd at 2.69 Å", "Si1": "4 Pd (2 at 2.47 and 2 at 2.52 Å) and 6 Si (2 at 2.88, 2 at 2.89 and 2 at 2.90 Å)", "Si2": "3 Si (1 at 2.40 and 2 at 2.90 Å) and 4 Pd (2 at 2.58 and 2 at 2.59 Å)"}, "lowest_mixture_of_other_formulas": [{"formula": "Pd2Si", "space_group": "P-62m", "share_of_atoms": 0.5, "formation_energy_eV_per_atom": -0.683, "structure_is_from": "the Materials Project"}, {"formula": "Si", "share_of_atoms": 0.5}], "energy_above_that_mixture_meV_per_atom": 222}, "structure": {"cell": {"a": 11.125, "b": 5.776, "c": 5.762}, "sites": [["Pd", "8d", 0.1207, 0, 0], ["Si", "8e", 0.25, 0.2428, 0.25], ["Si", "8f", 0, 0.1469, 0.3523]], "relaxed_in": "r²SCAN", "before_relaxation": {"source": "a guess, made by putting other elements into a known structure and scaling its cell", "space_group": "Cmce", "cell": {"a": 10.893, "b": 5.756, "c": 5.771}, "sites": [["Pd", "8d", 0.1153, 0, 0], ["Si", "8e", 0.25, 0.2449, 0.25], ["Si", "8f", 0, 0.1549, 0.3427]]}}, "notes_on_the_results": {"notes": ["No lower state came from starting with parallel spins."]}, "run_times": {"relaxation_and_ground_state": ["The learned potential PET-MAD, first guess at the structure, which DFT may not use (12 atoms): 15 s on 4 vCPUs (Intel Xeon).", "r²SCAN single point, 5 runs (12 atoms): from 10 s (200 k-points, light settings) to 19 s (200 k-points, spin-polarised, light settings) on 4 vCPUs (AMD EPYC), summing to 75 s.", "r²SCAN relaxation (12 atoms, 200 k-points, 7 steps): 5 s on 16 vCPUs (AMD EPYC).", "r²SCAN single point with band energies (12 atoms, 256 k-points, bands at 179 k-points): 8 s on 16 vCPUs (AMD EPYC).", "Together these used 9.5 vCPU-minutes."]}}